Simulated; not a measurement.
{"formula": "Tl2AgScCl6", "space_group": "I4/m", "property": "relaxed structure and formation energy", "method": {"name": "r²SCAN+rVV10", "program": "our DFT code"}, "notes": ["A learned potential took the relaxation's first steps, and DFT finished it. No distortion of lower symmetry was looked for, except any that an order of spins or orbitals brings, so the crystal may be unstable against one.", "The values with spin–orbit coupling rest on a further run, with no atom moved. All the others leave it out. In our tests on six compounds, our DFT code and VASP differed by 0.01 eV per atom on average in the coupling's effect on the formation energy.", "The hull is built from a list of measured and predicted phases of these elements, in the same method. Most of those were relaxed by a learned potential and then loosely by DFT, which in a few left the potential's cell as it was.", "In our tests the cohesive energies of 22 transition metals missed by 0.4 eV per atom on average, and a compound carries its elements' errors in proportion.", "Without spin–orbit coupling, which lowers free atoms of Tl, Pb, Bi and Po, the cohesive energy is too high.", "A label such as Cl1 counts that element's sites, in the structure's order.", "r²SCAN+rVV10 puts Cu's and Ag's filled d levels too high, so such a compound's gap is typically 1 to 2 eV too narrow, and can close."], "structure": {"cell": {"a": 7.045, "c": 10.518}, "sites": [["Tl", "4d", 0, 0.5, 0.25], ["Ag", "2a", 0, 0, 0], ["Sc", "2b", 0, 0, 0.5], ["Cl", "4e", 0, 0, 0.263], ["Cl", "8h", 0.1987, 0.3196, 0]], "relaxed_in": "r²SCAN+rVV10", "before_relaxation": {"source": "a calculated one from the Open Quantum Materials Database", "space_group": "I4/m", "cell": {"a": 7.127, "c": 10.707}, "sites": [["Tl", "4d", 0, 0.5, 0.25], ["Ag", "2a", 0, 0, 0], ["Sc", "2b", 0, 0, 0.5], ["Cl", "4e", 0, 0, 0.2653], ["Cl", "8h", 0.1968, 0.3242, 0]]}}, "values": {"formation_energy_eV_per_atom": -1.654, "energy_above_hull_meV_per_atom": 1, "cohesive_energy_eV_per_atom": 3.65, "band_gap_eV": 3.3, "gap_is_direct": false, "least_direct_gap_eV": 3.33, "density_g_per_cm3": 4.93, "volume_Å3_per_atom": 26.1, "magnetic_order": "none", "formation_energy_with_spin_orbit_eV_per_atom": -1.615, "band_gap_with_spin_orbit_eV": 3.24, "least_direct_gap_with_spin_orbit_eV": 3.24, "dimensions_of_bonding": 3, "is_polar": false, "nearest_neighbours_Å": {"Sc–Cl": 2.47, "Ag–Cl": 2.65, "Tl–Cl": 3.24}, "neighbours": {"Tl": "8 Cl (4 at 3.24 and 4 at 3.53 Å) [4 more Cl at 4.06 Å]", "Ag": "6 Cl (4 at 2.65 and 2 at 2.77 Å) [AgCl₆ octahedron]", "Sc": "6 Cl (4 at 2.47 and 2 at 2.49 Å) [ScCl₆ octahedron]", "Cl1": "1 Sc at 2.49 Å, 1 Ag at 2.77 Å (Sc–Cl–Ag 180°) and 4 Tl at 3.53 Å", "Cl2": "1 Sc at 2.47 Å, 1 Ag at 2.65 Å (Sc–Cl–Ag 153°) and 2 Tl at 3.24 Å"}, "lowest_mixture_of_other_formulas": [{"formula": "Tl3ScCl6", "space_group": "P4_2/m", "share_of_atoms": 0.667, "formation_energy_eV_per_atom": -1.779, "structure_is_by_analogy": true}, {"formula": "AgCl", "space_group": "Fm-3m", "share_of_atoms": 0.2, "formation_energy_eV_per_atom": -0.673, "structure_is_from": "the Materials Project"}, {"formula": "ScCl3", "space_group": "R-3", "share_of_atoms": 0.133, "formation_energy_eV_per_atom": -2.51, "structure_is_from": "the Materials Project"}], "energy_above_that_mixture_meV_per_atom": 1}, "notes_on_the_results": {"notes": ["Through its 8 Cl, Tl shares edges with 6 Tl, 4 Ag and 4 Sc, and corners with 4 Tl. Through its 6 Cl, Ag shares edges with 8 Tl, and corners with 6 Sc. Through its 6 Cl, Sc shares edges with 8 Tl, and corners with 6 Ag.", "The formation energy is relative to hcp Tl, fcc Ag, hcp Sc (ferromagnetic in r²SCAN+rVV10, unlike the real metal; the moments lower that metal by about 40 meV per Sc atom) and Cl₂ molecules.", "Another structure of this formula, one from Alexandria in space group P2_1/c, lies 3 meV per atom below the crystal, which counts as a tie, and has nearly the same volume.", "No moments survive from a start with parallel spins.", "The band gap is indirect, from the zone-boundary point k = (0.5, 0, 0.5) to the zone-boundary point k = (0.5, 0.5, 0). The least direct gap lies at the zone-boundary point k = (0.5, 0, 0.5). Here k is in the reciprocal axes of the conventional cell."], "on_the_method": {"known_error": "On compounds with a large volume per atom in our tests, it missed measured formation enthalpies by 0.06 eV per atom and volumes by 1.7% on average. Its competing phases and elements may have used any of our builds. Put on one zero, their energies agreed within 0.13 meV per atom in nine of ten, but about one magnetic run in fifty ended in another state."}}, "run_times": {"relaxation_and_ground_state": ["The learned potential PET-MAD, first guess at the structure, which DFT may not use (10 atoms): 13 s on 4 vCPUs (AMD EPYC).", "Our DFT code, r²SCAN+rVV10 single point, 2 runs (10 atoms): 7 s (3×3×3 k-mesh) and 15 s (4×4×4 k-mesh, spin-polarised) on 4 vCPUs (Intel Xeon).", "Our DFT code, r²SCAN+rVV10 relaxation, 2 runs (10 atoms): 5 s (144 k-points, 2 steps) and 16 s (4×4×4 k-mesh, 6 steps) on 16 vCPUs (Intel Xeon).", "Our DFT code, r²SCAN+rVV10 single point with band energies, 2 runs (10 atoms, 4×4×4 k-mesh): 6 s (bands at 61 k-points) and 12 s (bands at 54 k-points) on 16 vCPUs (Intel Xeon).", "Our DFT code, r²SCAN+rVV10 single point with band energies (10 atoms, 4×4×4 k-mesh, bands at 17 k-points): 13 s on 4 vCPUs (Intel Xeon).", "Our DFT code, r²SCAN+rVV10+SOC single point with band energies (10 atoms, 3×3×3 k-mesh, bands at 9 k-points): 5 s on 16 vCPUs (AMD EPYC).", "Together these used 15 vCPU-minutes."]}}